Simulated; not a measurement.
{"formula": "LaAlO3", "space_group": "R-3c", "property": "a dopant's or impurity's charge states, levels and formation energy", "of": {"defect": "interstitial Mo"}, "series": ["Guests between the atoms in LaAlO3 (R-3c)", "Mo between the atoms in different crystals"], "results": {"r²SCAN": {"method": {"name": "r²SCAN supercell at one k-point, searched from several starting structures in PBEsol, with more supplied afterwards, corrected for its size, and set against HSE06's band edges, with the energies of the states that are stable or nearly so from a larger supercell of 200 atoms", "program": "VASP 6.6.1 for the supercells and the alignment of the band edges, and our DFT code for the host's permittivities, gap in HSE06 and competing phases, with our own scripts for the search, the relaxations and the size correction", "known_error": "As it's run here, against 10 measured levels of interstitials (all in Si or Ge), this method was 0.08 eV off on average, or 7% of the gap (18% at worst), where guessing mid-gap is 27% off. Any that it didn't find in the gap (2) count as at its edge. That passed our mark. As it's run here, against 33 measured levels of 4d and 5d metals on a site (21 in Si or Ge), this method was 0.18 eV off on average, or 14% of the gap (35% at worst), and mostly too high, where guessing mid-gap is 26% off. Any that it didn't find in the gap (5) count as at its edge. That passed our mark. The tests of the method as it's run here weren't blind: the calculation, and our rules for which values count, were refined after results on those cases had been seen, though nothing was fitted to them. Formation energies were checked only for 8 interstitial 3d metals in Si, and were 0.43 eV (16%) from measured ones on average, and mostly too low.", "formation_energies": "They are VASP's, all lowered by 0.17 eV, which is our DFT code's difference from it on single points at a charge of +4, each with its own elements. That is because VASP's PAW files here are lighter."}, "values": {"host_band_gap_in_HSE06_eV": 5.32, "stable_charges": [6, 5, 4, 2, 1, 0, -1, -2], "transition_levels": [{"charges": "+6/+5", "above_valence_band_eV": 1.95, "below_conduction_band_eV": 3.37}, {"charges": "+5/+4", "above_valence_band_eV": 2.33, "below_conduction_band_eV": 2.99}, {"charges": "+4/+2", "above_valence_band_eV": 2.82, "below_conduction_band_eV": 2.5}, {"charges": "+2/+1", "above_valence_band_eV": 3.04, "below_conduction_band_eV": 2.28}, {"charges": "+1/0", "above_valence_band_eV": 3.66, "below_conduction_band_eV": 1.66}, {"charges": "0/-1", "above_valence_band_eV": 4.58, "below_conduction_band_eV": 0.74}, {"charges": "-1/-2", "above_valence_band_eV": 5.27, "below_conduction_band_eV": 0.05}], "formation_energy_with_fermi_level_at_valence_band_top_eV": {"+6": -6.78, "+5": -4.83, "+4": -2.5, "+3": 0.65, "+2": 3.13, "+1": 6.17, "0": 9.83, "-1": 14.41, "-2": 19.68}, "formation_energy_with_fermi_level_in_mid_gap_eV": 8.14, "growth_for_these_energies": {"favours_the_defect": "most", "chemical_potentials_from_elements_at_0_K_eV": {"Mo": 0.0}, "in_equilibrium_with": ["elemental Mo"]}, "unpaired_electrons": {"+6": 0, "+5": 1, "+4": 2, "+2": null, "+1": null, "0": 2, "-1": 1, "-2": 0}, "capture_of_a_carrier": {"charge_before": 5, "captures": "electron", "zero_phonon_line_eV": 2.99, "relaxation_energy_eV": 0.96, "mean_phonon_energy_meV": 87, "huang_rhys_factor": 11.1, "classical_barrier_to_nonradiative_capture_eV": 1.06, "emission_peak_if_radiative_eV": 2.02, "emission_width_at_300_K_eV": 0.71}}, "bader_charges": {"method": "Bader's partition of r²SCAN's density in our DFT code, on VASP's structures and spins, in units of e. They are usually much smaller than formal charges.", "by_the_cell's_charge": {"+6": {"guest": 2.89, "nearest_neighbours": [{"element": "O", "count": 6, "mean_charge": -1.3, "in_the_perfect_crystal": -1.58}]}, "+5": {"guest": 2.62, "nearest_neighbours": [{"element": "O", "count": 6, "mean_charge": -1.37, "in_the_perfect_crystal": -1.58}]}, "+4": {"guest": 2.3, "nearest_neighbours": [{"element": "O", "count": 6, "mean_charge": -1.42, "in_the_perfect_crystal": -1.58}]}, "+2": {"guest": 1.38, "nearest_neighbours": [{"element": "O", "count": 4, "mean_charge": -1.49, "in_the_perfect_crystal": -1.58}]}, "+1": {"guest": 1.08, "nearest_neighbours": [{"element": "O", "count": 4, "mean_charge": -1.52, "in_the_perfect_crystal": -1.58}]}, "0": {"guest": 0.72, "nearest_neighbours": [{"element": "La", "count": 2, "mean_charge": 1.72, "in_the_perfect_crystal": 2.15}, {"element": "O", "count": 4, "mean_charge": -1.54, "in_the_perfect_crystal": -1.58}]}, "−1": {"guest": 0.52, "nearest_neighbours": [{"element": "La", "count": 2, "mean_charge": 1.58, "in_the_perfect_crystal": 2.15}, {"element": "O", "count": 4, "mean_charge": -1.55, "in_the_perfect_crystal": -1.58}]}, "−2": {"guest": 0.13, "nearest_neighbours": [{"element": "La", "count": 2, "mean_charge": 1.51, "in_the_perfect_crystal": 2.15}, {"element": "Al", "count": 2, "mean_charge": 2.59, "in_the_perfect_crystal": 2.6}, {"element": "O", "count": 4, "mean_charge": -1.56, "in_the_perfect_crystal": -1.58}]}}}, "second_code": {"method": "Our DFT code repeated the stable states in r²SCAN as single points on VASP's structures and spins, with its own PAW files and its own energies of the elements. It then searched each for a lower electronic state, with the spin free and the atoms held. The structures, the band edges, any change in a larger supercell and any hydrogen-like estimate are taken from the first calculation, so those aren't checked.", "levels_above_valence_band": {"(+6/+5)": {"VASP_eV": 1.95, "dft_eV": 1.98, "difference_as_percent_of_the_gap": 0.6}, "(+5/+4)": {"VASP_eV": 2.33, "dft_eV": 2.34, "difference_as_percent_of_the_gap": 0.2}, "(+4/+2)": {"VASP_eV": 2.82, "dft_eV": 2.83, "difference_as_percent_of_the_gap": 0.3}, "(+2/+1)": {"VASP_eV": 3.04, "dft_eV": 3.07, "difference_as_percent_of_the_gap": 0.6}, "(+1/0)": {"VASP_eV": 3.66, "dft_eV": 3.61, "difference_as_percent_of_the_gap": -0.9}, "(0/−1)": {"VASP_eV": 4.58, "dft_eV": 4.57, "difference_as_percent_of_the_gap": -0.2}, "(−1/−2)": {"VASP_eV": 5.27, "dft_eV": 5.26, "difference_as_percent_of_the_gap": -0.1}}, "formation_energy_from_the_elements_in_mid_gap": {"VASP_eV": 8.31, "dft_eV": 8.14, "difference_as_percent": -2.0}, "search_by_charge": {"+6": "It found no state more than 0.05 eV lower.", "+5": "It found no state more than 0.05 eV lower.", "+4": "It found no state more than 0.05 eV lower.", "+2": "It found no state more than 0.05 eV lower.", "+1": "It found no state more than 0.05 eV lower.", "0": "It found no state more than 0.05 eV lower.", "−1": "It found no state more than 0.05 eV lower.", "−2": "It found no state more than 0.05 eV lower."}}, "g0w0": {"method": "Our DFT code ran G₀W₀ from r²SCAN, without spin–orbit coupling, on the host's own cell, with a k-mesh of 3×3×3, and on the defect's closed shells, with the supercell's 80 sites and one k-point. A closed shell's quasiparticle gives the level with the atoms held, and our own code corrects that for the cell's size, taking its charge as a point. VASP's energy of the relaxation that follows is added where an electron leaves, and subtracted where one arrives. A level that takes several electrons at once is the mean of its steps. These levels weren't converged in the cell's size or checked against measurements, and a d or f level can depend strongly on the functional from which G₀W₀ starts.", "host's_gap_eV": 5.89, "levels": {"(+6/+5)": {"r²SCAN's_level_as_percent_of_HSE06's_gap": 37, "G₀W₀'s_level_above_its_valence_band_eV": 1.91, "as_percent_of_its_gap": 32, "steps": [{"from_charge": 6, "to_charge": 5, "G₀W₀'s_level_with_the_atoms_held_eV": 2.62, "r²SCAN's_relaxation_energy_eV": 0.87, "change_in_a_larger_supercell_eV": 0.16}]}, "(−1/−2)": {"r²SCAN's_level_as_percent_of_HSE06's_gap": 99, "G₀W₀'s_level_above_its_valence_band_eV": 5.69, "as_percent_of_its_gap": 97, "steps": [{"from_charge": -2, "to_charge": -1, "G₀W₀'s_level_with_the_atoms_held_eV": 4.99, "r²SCAN's_relaxation_energy_eV": 0.79, "change_in_a_larger_supercell_eV": -0.09}]}}}}, "HSE06": {"method": {"name": "HSE06 supercell at one k-point, with the atoms relaxed from where r²SCAN left them after a search in PBEsol, and from the structures that were supplied afterwards, and corrected for its size, with r²SCAN's changes of energy in a larger supercell of 200 atoms", "program": "Our DFT code, after the semilocal runs in VASP 6.6.1, with our own scripts for the search, the relaxations and the size correction", "known_error": "As it's run here, against 9 measured levels of interstitials (all in Si or Ge), this method was 0.13 eV off on average, or 12% of the gap (28% at worst), where guessing mid-gap is 26% off. Any that it didn't find in the gap (2) count as at its edge. That missed our pass mark, since it lacked over a fifth of the levels. It gave no value for 1 more. As it's run here, against 33 measured levels of 4d and 5d metals on a site (21 in Si or Ge), this method was 0.12 eV off on average, or 10% of the gap (32% at worst), and mostly too high, where guessing mid-gap is 26% off. Any that it didn't find in the gap (6) count as at its edge. That passed our mark. The tests of the method as it's run here weren't blind: the calculation, and our rules for which values count, were refined after results on those cases had been seen, though nothing was fitted to them."}, "values": {"host_band_gap_eV": 5.48, "stable_charges": [6, 5, 4, 2, 1, 0, -1, -2], "transition_levels": [{"charges": "+6/+5", "above_valence_band_eV": 1.69, "below_conduction_band_eV": 3.78}, {"charges": "+5/+4", "above_valence_band_eV": 2.17, "below_conduction_band_eV": 3.31}, {"charges": "+4/+2", "above_valence_band_eV": 2.92, "below_conduction_band_eV": 2.55}, {"charges": "+2/+1", "above_valence_band_eV": 3.1, "below_conduction_band_eV": 2.38}, {"charges": "+1/0", "above_valence_band_eV": 3.78, "below_conduction_band_eV": 1.7}, {"charges": "0/-1", "above_valence_band_eV": 4.71, "below_conduction_band_eV": 0.77}, {"charges": "-1/-2", "above_valence_band_eV": 5.41, "below_conduction_band_eV": 0.07}], "capture_of_a_carrier": {"charge_before": 1, "captures": "hole", "zero_phonon_line_eV": 3.1, "relaxation_energy_eV": 0.57, "mean_phonon_energy_meV": 77, "huang_rhys_factor": 7.4, "classical_barrier_to_nonradiative_capture_eV": 2.81, "emission_peak_if_radiative_eV": 2.53, "emission_width_at_300_K_eV": 0.52}}}, "DD-RSH-CAM": {"method": {"name": "DD-RSH-CAM supercell at one k-point, with the atoms relaxed from where r²SCAN left them after a search in PBEsol, and from the structures that were supplied afterwards, and corrected for its size, with r²SCAN's changes of energy in a larger supercell of 200 atoms", "program": "Our DFT code, after the semilocal runs in VASP 6.6.1, with our own scripts for the search, the relaxations and the size correction", "known_error": "As it's run here, against 9 measured levels of interstitials (all in Si or Ge), this method was 0.23 eV off on average, or 20% of the gap (54% at worst), and mostly too high, where guessing mid-gap is 26% off. Any that it didn't find in the gap (2) count as at its edge. That missed our pass mark, since it lacked over a fifth of the levels. It gave no value for 1 more. As it's run here, against 31 measured levels of 4d and 5d metals on a site (21 in Si or Ge), this method was 0.17 eV off on average, or 13% of the gap (32% at worst), and mostly too high, where guessing mid-gap is 25% off. Any that it didn't find in the gap (6) count as at its edge. That passed our mark. It gave no value for 2 more. The tests of the method as it's run here weren't blind: the calculation, and our rules for which values count, were refined after results on those cases had been seen, though nothing was fitted to them."}, "values": {"host_band_gap_eV": 6.42, "stable_charges": [6, 5, 4, 2, 1, 0, -1, -2], "transition_levels": [{"charges": "+6/+5", "above_valence_band_eV": 2.18, "below_conduction_band_eV": 4.23}, {"charges": "+5/+4", "above_valence_band_eV": 2.64, "below_conduction_band_eV": 3.78}, {"charges": "+4/+2", "above_valence_band_eV": 3.63, "below_conduction_band_eV": 2.79}, {"charges": "+2/+1", "above_valence_band_eV": 3.88, "below_conduction_band_eV": 2.54}, {"charges": "+1/0", "above_valence_band_eV": 4.8, "below_conduction_band_eV": 1.62}, {"charges": "0/-1", "above_valence_band_eV": 5.55, "below_conduction_band_eV": 0.87}, {"charges": "-1/-2", "above_valence_band_eV": 6.28, "below_conduction_band_eV": 0.14}], "capture_of_a_carrier": {"charge_before": 5, "captures": "electron", "zero_phonon_line_eV": 3.78, "relaxation_energy_eV": 1.14, "mean_phonon_energy_meV": 93, "huang_rhys_factor": 12.2, "classical_barrier_to_nonradiative_capture_eV": 1.54, "emission_peak_if_radiative_eV": 2.64, "emission_width_at_300_K_eV": 0.79}}}}, "agreement": "The functionals r²SCAN, HSE06 and DD-RSH-CAM agree that this defect can turn positive (a donor level) or negative (an acceptor level), and that it is stable at a charge of +6, +5, +4, +2, +1, 0, −1 and −2. A level counts here however deep it is, and needn't dope the crystal. Of the levels that can be compared, (+6/+5) differs most: r²SCAN, HSE06 and DD-RSH-CAM put it 37%, 31% and 34% of the way up their gaps, and differ by 6% of the gap. These results aren't independent: they share the structures that were supplied, the hybrids otherwise start from r²SCAN's structures and spins, or from each other's, and try no other charge, and r²SCAN takes HSE06's band edges.", "formation_energy_from_the_elements_in_mid_gap": {"about": "The guest comes from its element at 0 K, and any atom that it replaces returns to its own, so no compound limits their chemical potentials. The Fermi level is in the middle of HSE06's gap, and each method has its own lowest charge there. The elements have r²SCAN's structures and magnetic orders in each method, but for weak moments and moves worth under 0.05 eV, and any change that r²SCAN found in a larger supercell is added in each. Unless it's noted otherwise, the r²SCAN and rev-vdW-DF2 values are VASP's, shifted by our DFT code's difference from it on single points in r²SCAN. The HSE06 value comes from the same code and supercells as its levels, with no dispersion forces. The rev-vdW-DF2 value comes from single points in VASP on r²SCAN's structures and spins, at each charge within 0.5 eV of the lowest in r²SCAN. HSE06's and rev-vdW-DF2's formation energies haven't been checked against measurements. HSE06's value rests on elemental Mo, and a hybrid is poorly suited to a metal with partly filled d bands.", "r²SCAN": {"program": "VASP, shifted towards our DFT code", "charge": 4, "energy_eV": 8.14}, "HSE06": {"program": "our DFT code", "charge": 4, "energy_eV": 7.97, "by_charge_with_fermi_level_at_valence_band_top_eV": {"+6": -6.85, "+5": -5.16, "+4": -2.99, "+2": 2.86, "+1": 5.96, "0": 9.74, "−1": 14.45, "−2": 19.86}}, "rev-vdW-DF2": {"program": "VASP, shifted towards our DFT code", "charge": 4, "energy_eV": 8.71}, "agreement": {"on_the_sign": "they agree", "spread_eV": 0.74, "spread_as_percent_of_the_mean_size": 9}}, "explaining_quantities": {"about": "These are for the first supercell, and the charges that came out stable, except those whose energy is only an estimate. Each functional relaxes from the last one's structure, and stops once it's predicted to gain under 8 meV more (16 in r²SCAN, after its first step), so distances may be a few hundredths of an Å off its own minimum, or still the last one's. One k-point can split bonds that should be equal, by as much as 6% for a soft centre in a narrow gap, and so a splitting of that size doesn't show a real distortion. A guest's move off its site may be false too. Orbitals are Kohn–Sham ones at the supercell's one k-point, which misses the band edges, and count from that functional's own valence-band top with no correction for the cell's charge, so they aren't transition levels. The nearest atoms needn't all be bonded.", "host_band_edges_on_r²SCAN's_structure_with_the_mean_potentials_aligned": {"r²SCAN": {"valence_band_top_eV": 0.0, "conduction_band_bottom_eV": 4.39}, "HSE06": {"valence_band_top_eV": -0.78, "conduction_band_bottom_eV": 4.54}}, "host_static_permittivity_in_r²SCAN_principal_values": [26.1, 26.1, 29.2], "r²SCAN": {"moments_and_shares": "within VASP's atomic spheres", "by_charge": {"+6": {"nearest_atoms_Å": {"O": [1.87, 1.88, 1.88, 1.89, 1.93, 1.99]}, "largest_move_of_a_host_atom_Å": 3.66, "the_cell's_moment_μB": 0, "highest_filled_orbital": {"eV": -0.21, "percent_on_the_guest": 0}, "lowest_empty_orbital": {"eV": 1.89, "percent_on_the_guest": 70}}, "+5": {"no_atom_moved_in_this_functional": true, "nearest_atoms_Å": {"O": [1.87, 1.88, 1.95, 1.95, 2.0, 2.07]}, "largest_move_of_a_host_atom_Å": 3.68, "the_cell's_moment_μB": 1, "moment_on_the_guest_μB": 0.79, "highest_filled_orbital": {"eV": 1.56, "percent_on_the_guest": 68}, "lowest_empty_orbital": {"eV": 2.33, "percent_on_the_guest": 71}}, "+4": {"nearest_atoms_Å": {"O": [1.94, 1.95, 1.97, 2.0, 2.03, 2.11]}, "largest_move_of_a_host_atom_Å": 3.71, "the_cell's_moment_μB": 2, "moment_on_the_guest_μB": 1.56, "highest_filled_orbital": {"eV": 2.02, "percent_on_the_guest": 71}, "lowest_empty_orbital": {"eV": 2.74, "percent_on_the_guest": 72}}, "+2": {"is_settled": false, "nearest_atoms_Å": {"O": [2.01, 2.01, 2.04, 2.04]}, "largest_move_of_a_host_atom_Å": 0.65, "the_cell's_moment_μB": 4, "moment_on_the_guest_μB": 2.87, "highest_filled_orbital": {"eV": 1.76, "percent_on_the_guest": 75}, "lowest_empty_orbital": {"eV": 2.58, "percent_on_the_guest": 55}}, "+1": {"is_settled": false, "nearest_atoms_Å": {"O": [2.04, 2.05, 2.06, 2.06]}, "largest_move_of_a_host_atom_Å": 0.67, "the_cell's_moment_μB": 3, "moment_on_the_guest_μB": 2.25, "highest_filled_orbital": {"eV": 2.49, "percent_on_the_guest": 55}, "lowest_empty_orbital": {"eV": 3.66, "percent_on_the_guest": 62}}, "0": {"nearest_atoms_Å": {"O": [2.12, 2.12, 2.13, 2.13], "La": [2.37, 2.38]}, "largest_move_of_a_host_atom_Å": 0.48, "the_cell's_moment_μB": 2, "moment_on_the_guest_μB": 1.42, "highest_filled_orbital": {"eV": 2.72, "percent_on_the_guest": 78}, "lowest_empty_orbital": {"eV": 3.88, "percent_on_the_guest": 43}}, "-1": {"nearest_atoms_Å": {"O": [2.14, 2.14, 2.14, 2.14], "La": [2.39, 2.39]}, "largest_move_of_a_host_atom_Å": 0.49, "the_cell's_moment_μB": 1, "moment_on_the_guest_μB": 0.85, "highest_filled_orbital": {"eV": 3.71, "percent_on_the_guest": 44}, "lowest_empty_orbital": {"eV": 4.71, "percent_on_the_guest": 2}}, "-2": {"nearest_atoms_Å": {"O": [2.21, 2.21, 2.21, 2.21], "La": [2.36, 2.36], "Al": [2.68, 2.68, 2.7, 2.7]}, "largest_move_of_a_host_atom_Å": 0.46, "the_cell's_moment_μB": 0, "highest_filled_orbital": {"eV": 3.99, "percent_on_the_guest": 75}, "lowest_empty_orbital": {"eV": 4.76, "percent_on_the_guest": 3}}}}, "HSE06": {"moments_and_shares": "Hirshfeld's and Voronoi's, in our DFT code", "by_charge": {"+6": {"nearest_atoms_Å": {"O": [1.86, 1.87, 1.87, 1.87, 1.92, 1.98]}, "largest_move_of_a_host_atom_Å": 3.66, "the_cell's_moment_μB": 0, "highest_filled_orbital": {"eV": -0.2, "percent_on_the_guest": 0}, "lowest_empty_orbital": {"eV": 3.08, "percent_on_the_guest": 56}}, "+5": {"nearest_atoms_Å": {"O": [1.86, 1.86, 1.94, 1.94, 1.99, 2.06]}, "largest_move_of_a_host_atom_Å": 3.68, "the_cell's_moment_μB": 1, "moment_on_the_guest_μB": 0.73, "highest_filled_orbital": {"eV": 1.44, "percent_on_the_guest": 53}, "lowest_empty_orbital": {"eV": 3.61, "percent_on_the_guest": 57}}, "+4": {"nearest_atoms_Å": {"O": [1.94, 1.95, 1.97, 2.0, 2.02, 2.11]}, "largest_move_of_a_host_atom_Å": 3.71, "the_cell's_moment_μB": 2, "moment_on_the_guest_μB": 1.47, "highest_filled_orbital": {"eV": 1.96, "percent_on_the_guest": 57}, "lowest_empty_orbital": {"eV": 4.06, "percent_on_the_guest": 58}}, "+2": {"nearest_atoms_Å": {"O": [2.02, 2.02, 2.02, 2.02]}, "largest_move_of_a_host_atom_Å": 0.67, "the_cell's_moment_μB": 4, "moment_on_the_guest_μB": 2.64, "highest_filled_orbital": {"eV": 1.79, "percent_on_the_guest": 61}, "lowest_empty_orbital": {"eV": 3.79, "percent_on_the_guest": 48}}, "+1": {"nearest_atoms_Å": {"O": [2.04, 2.04, 2.05, 2.05]}, "largest_move_of_a_host_atom_Å": 0.68, "the_cell's_moment_μB": 3, "moment_on_the_guest_μB": 2.08, "highest_filled_orbital": {"eV": 2.96, "percent_on_the_guest": 51}, "lowest_empty_orbital": {"eV": 5.06, "percent_on_the_guest": 52}}, "0": {"nearest_atoms_Å": {"O": [2.12, 2.12, 2.13, 2.13], "La": [2.38, 2.39]}, "largest_move_of_a_host_atom_Å": 0.48, "the_cell's_moment_μB": 2, "moment_on_the_guest_μB": 1.22, "highest_filled_orbital": {"eV": 2.93, "percent_on_the_guest": 60}, "lowest_empty_orbital": {"eV": 5.1, "percent_on_the_guest": 35}}, "-1": {"nearest_atoms_Å": {"O": [2.14, 2.14, 2.14, 2.14], "La": [2.4, 2.4]}, "largest_move_of_a_host_atom_Å": 0.5, "the_cell's_moment_μB": 1, "moment_on_the_guest_μB": 0.74, "highest_filled_orbital": {"eV": 4.31, "percent_on_the_guest": 40}, "lowest_empty_orbital": {"eV": 5.77, "percent_on_the_guest": 2}}, "-2": {"nearest_atoms_Å": {"O": [2.21, 2.21, 2.21, 2.21], "La": [2.36, 2.36], "Al": [2.67, 2.67, 2.69, 2.69]}, "largest_move_of_a_host_atom_Å": 0.46, "the_cell's_moment_μB": 0, "highest_filled_orbital": {"eV": 4.54, "percent_on_the_guest": 38}, "lowest_empty_orbital": {"eV": 5.82, "percent_on_the_guest": 2}}}}, "DD-RSH-CAM": {"moments_and_shares": "Hirshfeld's and Voronoi's, in our DFT code", "by_charge": {"+6": {"nearest_atoms_Å": {"O": [1.85, 1.85, 1.86, 1.86, 1.91, 1.97]}, "largest_move_of_a_host_atom_Å": 3.66, "the_cell's_moment_μB": 0, "highest_filled_orbital": {"eV": -0.22, "percent_on_the_guest": 0}, "lowest_empty_orbital": {"eV": 4.21, "percent_on_the_guest": 56}}, "+5": {"nearest_atoms_Å": {"O": [1.85, 1.85, 1.93, 1.94, 1.99, 2.06]}, "largest_move_of_a_host_atom_Å": 3.68, "the_cell's_moment_μB": 1, "moment_on_the_guest_μB": 0.75, "highest_filled_orbital": {"eV": 1.25, "percent_on_the_guest": 52}, "lowest_empty_orbital": {"eV": 4.73, "percent_on_the_guest": 58}}, "+4": {"nearest_atoms_Å": {"O": [1.93, 1.95, 1.96, 2.0, 2.02, 2.11]}, "largest_move_of_a_host_atom_Å": 3.71, "the_cell's_moment_μB": 2, "moment_on_the_guest_μB": 1.51, "highest_filled_orbital": {"eV": 1.8, "percent_on_the_guest": 56}, "lowest_empty_orbital": {"eV": 5.18, "percent_on_the_guest": 59}}, "+2": {"nearest_atoms_Å": {"O": [2.02, 2.02, 2.02, 2.02]}, "largest_move_of_a_host_atom_Å": 0.68, "the_cell's_moment_μB": 4, "moment_on_the_guest_μB": 2.73, "highest_filled_orbital": {"eV": 1.73, "percent_on_the_guest": 61}, "lowest_empty_orbital": {"eV": 4.96, "percent_on_the_guest": 46}}, "+1": {"nearest_atoms_Å": {"O": [2.05, 2.05, 2.05, 2.05]}, "largest_move_of_a_host_atom_Å": 0.69, "the_cell's_moment_μB": 3, "moment_on_the_guest_μB": 2.15, "highest_filled_orbital": {"eV": 3.34, "percent_on_the_guest": 51}, "lowest_empty_orbital": {"eV": 6.43, "percent_on_the_guest": 47}}, "0": {"nearest_atoms_Å": {"O": [2.13, 2.13, 2.13, 2.13], "La": [2.39, 2.39]}, "largest_move_of_a_host_atom_Å": 0.5, "the_cell's_moment_μB": 2, "moment_on_the_guest_μB": 1.25, "highest_filled_orbital": {"eV": 3.3, "percent_on_the_guest": 57}, "lowest_empty_orbital": {"eV": 6.29, "percent_on_the_guest": 31}}, "-1": {"nearest_atoms_Å": {"O": [2.14, 2.14, 2.14, 2.14], "La": [2.4, 2.4]}, "largest_move_of_a_host_atom_Å": 0.51, "the_cell's_moment_μB": 1, "moment_on_the_guest_μB": 0.78, "highest_filled_orbital": {"eV": 4.74, "percent_on_the_guest": 39}, "lowest_empty_orbital": {"eV": 6.78, "percent_on_the_guest": 2}}, "-2": {"nearest_atoms_Å": {"O": [2.21, 2.21, 2.22, 2.22], "La": [2.37, 2.37], "Al": [2.67, 2.67, 2.69, 2.69]}, "largest_move_of_a_host_atom_Å": 0.48, "the_cell's_moment_μB": 0, "highest_filled_orbital": {"eV": 4.94, "percent_on_the_guest": 37}, "lowest_empty_orbital": {"eV": 6.84, "percent_on_the_guest": 2}}}}}, "structure": {"host": {"relaxed_in": "r²SCAN", "relaxed_by": "our DFT code", "cell": {"a": 5.369, "c": 13.111}, "sites": [["La", "6a", 0, 0, 0.25], ["Al", "6b", 0, 0, 0], ["O", "18e", 0.47, 0, 0.25]], "starting_structure": "a measured one from the Crystallography Open Database"}, "defect_in_r²SCAN": {"supercell_vectors_Å": [[-5.369, 3.1, 8.74], [-5.369, -3.1, -8.74], [0.0, -6.199, 8.74]], "the_16_nearest_atoms_from_the_guest_by_charge_Å": {"+6": [["O", 1.49, -0.52, 0.99], ["O", 1.14, 0.86, -1.22], ["O", -1.53, 0.58, -0.93], ["O", 0.05, -1.57, -1.04], ["O", -0.1, 1.63, 1.03], ["O", -1.06, -0.97, 1.39], ["La", 2.76, -1.59, -1.17], ["La", 0.02, -0.07, -3.4], ["La", -0.07, 3.23, -1.14], ["La", 2.82, 1.68, 1.03], ["La", -2.82, 1.66, 1.06], ["La", 0.28, 0.68, 3.38], ["La", -0.03, -3.33, 0.98], ["La", -2.85, -1.61, -1.18], ["Al", -0.82, -1.42, 3.23], ["Al", 2.62, -1.51, 2.15]], "+5": [["O", 0.08, 1.67, 0.83], ["O", -0.18, -1.66, -0.87], ["O", 1.39, 0.56, -1.25], ["O", 1.38, -0.73, 1.17], ["O", -1.37, 0.73, -1.26], ["O", -1.44, -0.43, 1.43], ["La", 2.8, 1.55, 1.07], ["La", -0.02, -0.02, -3.38], ["La", 2.8, -1.57, -1.05], ["La", 0.17, -0.12, 3.41], ["La", -2.75, -1.63, -1.21], ["La", 0.11, 3.19, -1.24], ["La", -2.78, 1.95, 0.46], ["La", 0.03, -3.27, 1.11], ["Al", -2.65, 0.59, 2.4], ["Al", 0.0, 3.04, 2.13]], "+4": [["O", 0.13, 1.76, 0.8], ["O", 1.39, -0.72, 1.17], ["O", -0.15, -1.73, -0.93], ["O", -1.35, 0.74, -1.28], ["O", 1.44, 0.56, -1.31], ["O", -1.47, -0.44, 1.46], ["La", 0.02, -0.01, -3.35], ["La", 2.79, 1.56, 1.03], ["La", 2.79, -1.54, -1.08], ["La", -2.69, -1.62, -1.23], ["La", 0.17, -0.11, 3.37], ["La", -2.72, 1.96, 0.45], ["La", 0.05, -3.24, 1.05], ["La", 0.14, 3.17, -1.25], ["Al", -2.67, 0.58, 2.39], ["Al", 0.03, 3.06, 2.1]], "+2, not settled": [["O", 1.46, -0.8, 1.13], ["O", -1.46, 0.8, -1.13], ["O", 0.12, -1.6, -1.26], ["O", -0.11, 1.6, 1.26], ["La", -1.8, -1.06, 1.46], ["La", 1.8, 1.06, -1.46], ["Al", 1.39, 0.8, 2.26], ["Al", -1.39, -0.8, -2.26], ["Al", -1.39, 2.4, 0.0], ["Al", 1.39, -2.41, 0.0], ["O", 0.14, 2.98, -1.05], ["O", -0.13, -2.98, 1.05], ["O", -2.58, -1.65, -1.0], ["O", 2.58, 1.65, 1.0], ["O", 0.08, -0.12, 3.33], ["O", -0.08, 0.12, -3.33]], "+1, not settled": [["O", -1.51, 0.8, -1.12], ["O", 1.51, -0.8, 1.12], ["O", -0.08, 1.64, 1.24], ["O", 0.08, -1.64, -1.24], ["La", -1.81, -1.05, 1.47], ["La", 1.82, 1.06, -1.47], ["Al", -1.38, -0.8, -2.25], ["Al", 1.38, 0.8, 2.25], ["Al", 1.38, -2.4, 0.0], ["Al", -1.38, 2.4, 0.0], ["O", 0.1, 2.99, -1.1], ["O", -0.1, -2.99, 1.1], ["O", -2.62, -1.68, -1.06], ["O", 2.62, 1.68, 1.06], ["O", 0.06, -0.14, 3.29], ["O", -0.06, 0.14, -3.29]], "0": [["O", -1.55, 0.84, -1.18], ["O", 1.56, -0.84, 1.18], ["O", -0.06, 1.71, 1.27], ["O", 0.06, -1.7, -1.27], ["La", -1.67, -0.98, 1.36], ["La", 1.68, 0.99, -1.37], ["Al", 1.38, 0.8, 2.24], ["Al", -1.37, -0.79, -2.24], ["Al", 1.38, -2.39, 0.0], ["Al", -1.37, 2.39, -0.01], ["O", -0.08, -3.01, 1.1], ["O", 0.08, 3.02, -1.11], ["O", -2.63, -1.67, -1.08], ["O", 0.07, -0.12, 3.3], ["O", -0.06, 0.12, -3.3], ["O", 2.64, 1.68, 1.08]], "-1": [["O", -1.56, 0.85, -1.19], ["O", 1.56, -0.85, 1.19], ["O", 0.06, -1.72, -1.28], ["O", -0.06, 1.72, 1.28], ["La", -1.69, -0.98, 1.38], ["La", 1.69, 0.98, -1.38], ["Al", -1.37, -0.79, -2.23], ["Al", 1.37, 0.79, 2.23], ["Al", 1.37, -2.38, 0.01], ["Al", -1.37, 2.38, -0.01], ["O", -0.06, -3.04, 1.1], ["O", 0.06, 3.04, -1.1], ["O", -2.64, -1.67, -1.1], ["O", 2.65, 1.68, 1.1], ["O", 0.07, -0.11, 3.32], ["O", -0.07, 0.11, -3.32]], "-2": [["O", -0.06, 1.78, 1.3], ["O", -1.6, 0.88, -1.23], ["O", 1.6, -0.89, 1.23], ["O", 0.06, -1.78, -1.3], ["La", 1.67, 0.96, -1.37], ["La", -1.67, -0.97, 1.36], ["Al", 1.34, 0.77, 2.19], ["Al", -1.34, -0.78, -2.19], ["Al", 1.35, -2.34, 0.0], ["Al", -1.35, 2.34, 0.0], ["O", 0.05, 3.06, -1.11], ["O", -0.06, -3.06, 1.1], ["O", 2.65, 1.67, 1.1], ["O", 0.06, -0.1, 3.32], ["O", -0.07, 0.1, -3.32], ["O", -2.65, -1.67, -1.1]]}}}, "notes": {"on all the methods": ["Charges from +6 to −2 were calculated, in a supercell of 80 atoms whose images lie 10.7 Å apart. There, at one mean-value k-point, away from Γ, VASP relaxed 153 defect structures with PBEsol, and then, with r²SCAN, the best at each charge that the defect held. A relaxation stops, often at its first step in the second functional, once it is predicted to gain under 4 meV more in the first or 8 meV in the second (16 after its first step), and that gain is counted. One that runs out of steps may have up to 50 meV left. The size correction (after Kumagai and Oba) uses a static permittivity of 26 to 29 by axis. Of the structures in PBEsol, 100 began from random places, at charges of +6, +5, +4, +3, +2, +1, 0, −1 and −2, and four of these came to no usable end. Where PBEsol left other forms near the best there, the lowest few were relaxed in r²SCAN too. Last, nine in PBEsol began from the best structure of a nearby charge. That stage, with its finds carried to nearby charges, lowered the first supercell's own state by 2.66 eV at +6, 1.74 eV at +5 and 0.52 eV at +4. After all that, three more structures were supplied, since other runs of ours suggested a lower state or a further stable charge. At +6, +5 and +4 there were three that we had reached by relaxations, at this charge or others, from a structure that our searches by DFT had found for another guest in this crystal. Each was relaxed in r²SCAN in the first supercell and, if it was sound there, in the larger one, which decides. That lowered r²SCAN's own state by 0.97 eV at +6, 0.65 eV at +5 and 0.53 eV at +4. Each form that we had reached so was also tried in PBEsol at any nearby charge where it seemed promising, and only the best were supplied.", "But for what was supplied, only its likeliest places and some random ones were calculated, so a lower one may have been missed.", "A guest that takes a host atom's site, and leaves that atom between the others, can count as this defect too, but the search often misses such forms. The values aren't compared with those of the two as separate defects, which may cost less.", "At a charge of +6, +5 and +4 it has in effect taken one Al's site in the first supercell, so the atom without a site is the host's.", "Only the nearest neighbours are listed, so longer bonds may be left out.", "Every value leaves out spin–orbit coupling, which in r²SCAN hardly changes the host's gap.", "The host was relaxed with its symmetry kept. On a coarser k-mesh that both codes took, VASP's gap with the supercell's PAW files differs from our DFT code's in HSE06 by +0.005 eV (+0.1%), and in DD-RSH-CAM by +0.012 eV (+0.2%).", "DD-RSH-CAM's share of exact exchange comes from the electronic permittivity in r²SCAN, and wasn't made self-consistent. Fitted to the screening in the random-phase approximation on r²SCAN's bands, its inverse range is 1.53 Å⁻¹.", "The search can still miss a lower structure. In 91 settled defects of a random sample, twelve further random starting structures at each charge that they held lowered the least energy at some Fermi level by over 0.1 eV in 11, in r²SCAN's first supercell. The median of those falls was 0.4 eV (17% of the gap), and the largest 1.9 eV. Counting unstable charges too, 27 of 424 states fell by over 0.1 eV. This record's values include no such further random structures.", "To scale any error here, 0.1 eV is 1.9% of this crystal's gap in HSE06. The tests and other runs of ours that the methods' notes cite mostly used earlier builds of the programs."], "on r²SCAN": ["Aligned by the mean electrostatic potential, HSE06's valence-band top lies 0.78 eV below r²SCAN's, and its conduction-band bottom 0.14 eV above r²SCAN's, whose gap is 4.39 eV with the supercell's settings. Unless it is said below, a deep level stays put while those edges move, so its depth changes by that edge's shift.", "With r²SCAN, VASP also relaxed the states that are stable or nearly so in a larger supercell, of 200 atoms whose images lie 14.2 Å apart, and corrected them likewise. That changed their energies by −0.33 eV at +6, −0.18 eV at +5, −0.20 eV at +4, −0.03 eV at +3, −0.05 eV at +2, −0.09 eV at +1, −0.12 eV at 0, −0.19 eV at −1 and −0.28 eV at −2. The results include those changes, while the structures and the relaxation that follows a capture are the first cell's. Any other charge takes the change of the nearest one that was repeated. Counting from the valence-band top, the first cell alone gave (+6/+5) at 1.79 eV; (+5/+4) at 2.35 eV; (+4/+2) at 2.75 eV; (+2/+1) at 3.07 eV; (+1/0) at 3.69 eV; (0/−1) at 4.65 eV. A still larger cell might move (+6/+5) and the formation energy by up to as much again, either way.", "The level (+4/+2) takes more than one electron at once (negative U), and there the charge +3 lies 0.33 eV higher.", "At a charge of +4, with two unpaired electrons and 84% of the atoms' spin on one Mo, it has 6 O at 1.94 to 2.11 Å, and one Al atom has moved 3.7 Å away from it. At a charge of +5, with one unpaired electron and 76% of the atoms' spin on one Mo, it has 6 O at 1.87 to 2.07 Å, and one Al atom has moved 3.7 Å away from it. At a charge of +2, with four unpaired electrons and 75% of the atoms' spin on one Mo, it has 4 O at 2.01 to 2.04 Å. At a charge of +6, it has 6 O at 1.87 to 1.99 Å, and one Al atom has moved 3.7 Å away from it. At a charge of +1, with three unpaired electrons and 81% of the atoms' spin on one Mo, it has 4 O at 2.05 Å.", "At a charge of +5 the defect can capture an electron from the conduction-band bottom, which frees 2.99 eV. The atoms then move, by 1.7 amu^½ Å in mass-weighted distance, and give 0.96 eV to phonons, so the emission peaks at 2.02 eV. Of that relaxation, 0.38 eV is the correction for the cell's size, mostly for the ions' polarisation beyond it. The motion and its forces are only those within the cell. By the forces that set off that motion, the phonons' mean energy is 87 meV, and so the Huang–Rhys factor is 11. That makes the band 0.68 eV wide at half its height in the cold, and 0.71 eV at 300 K. The two states' parabolas cross 1.1 eV up, which is the classical barrier to capture without light. Any error in HSE06's gap passes into these energies. Stiff modes rule the phonons' mean energy, so the Huang–Rhys factor is a lower bound. This isn't the light of a transition within Mo's own d or f shells, which wasn't calculated. In our tests of an earlier version of this method in GaN, emission peaks were 0.15 to 0.9 eV too low, or 4 to 26% of its gap.", "Where Mo has a partly filled d or f shell, its levels are less sure, since r²SCAN misplaces such a shell. The spin isn't settled, since in the first supercell, with two unpaired electrons the charge of +2 lies only about 0.07 eV higher than with four; and with one unpaired electron the charge of +1 lies only about 0.14 eV higher than with three. Much of the conduction-band bottom lies on La, whose 4f levels r²SCAN misplaces, so the defect's levels are less sure than usual. That near the conduction-band bottom, and at so high a charge, (−1/−2) may not lie in the gap at all, given the error of the correction for the cell's size. At a charge of +6 the correction for the cell's size is 4.2 eV. It takes the charge as a point, and hasn't been tested here at so high a charge, so what rests on that state is less sure than usual.", "With the Fermi level less than 1.13 eV above the valence-band top its energy is below zero, so it would form until it had pushed the Fermi level back.", "The size correction reaches 4.2 eV in the first supercell, so the energy at a charge of +6, +5 and +4 is less sure. The level (−1/−2) lies inside r²SCAN's own conduction band, and would leave the gap if it moved with that edge to HSE06's. Its structure at a charge of 0, −1 and −2 isn't described here, and may differ by bonds that are broken or made. HSE06 often makes so wide a gap too narrow, by a few tenths of an eV or, in the widest, by over 2 eV, so levels may lie further from one edge or both than is given, and one just inside the true gap may be missed. The edges' error also passes into the formation energies of charged states, and of those with a shallow or localised carrier.", "The chemical potentials rest on energies at 0 K in r²SCAN, by our DFT code, of the elements, the host and any competing phases, each relaxed within its symmetry and searched for lower magnetic states in small cells. Those phases were picked from lists of known and predicted crystals by earlier calculations and learned potentials' estimates, so one may have been missed. Unmeasured cells that seem to be only the host with a little of the guest weren't counted."], "on HSE06": ["Our DFT code then relaxed the perfect cell and 15 of the defect's structures in HSE06, on the same lattice. The perfect cell's atoms moved by up to 0.03 Å, which gained 0.03 eV, and the defect's structures were given the same moves beforehand. The valence-band top and the gap of 5.48 eV are HSE06's by our DFT code for the crystal's own cell, whose atoms were relaxed likewise, but on a k-mesh and with its symmetry kept. That widened the gap by 0.16 eV.", "At each structure's end our DFT code searched for a lower electronic state, with the net spin free. The atoms were held in that search, so it can miss a state that is lower only once they have moved. For the states that count it found none more than 0.03 eV lower.", "Last, this hybrid relaxed the defect straight from each supplied structure. At +6, +5 and +4 that gave the state that counts, whose gain on relaxing is from there.", "With r²SCAN, VASP also relaxed the states that are stable or nearly so in a larger supercell, of 200 atoms whose images lie 14.2 Å apart, and corrected them likewise. That changed their energies by −0.33 eV at +6, −0.18 eV at +5, −0.20 eV at +4, −0.03 eV at +3, −0.05 eV at +2, −0.09 eV at +1, −0.12 eV at 0, −0.19 eV at −1 and −0.28 eV at −2. HSE06 wasn't run in that cell, and its energies at those charges are given the same changes. A still larger cell might move a level by up to as much again, either way. Any other charge takes the change of the nearest one that was repeated.", "As the Fermi level rises through the gap, the defect's charge goes from +6 to +5, then +4, then +2, then +1, then 0, then −1, then −2. (+6/+5) lies 1.69 eV above the valence-band top and 3.78 eV below the conduction-band bottom. (+5/+4) lies 2.17 eV above the valence-band top and 3.31 eV below the conduction-band bottom. (+4/+2) lies 2.92 eV above the valence-band top and 2.55 eV below the conduction-band bottom. It takes more than one electron at once (negative U), and there the charge +3 lies 0.41 eV higher. (+2/+1) lies 3.10 eV above the valence-band top and 2.38 eV below the conduction-band bottom. (+1/0) lies 3.78 eV above the valence-band top and 1.70 eV below the conduction-band bottom. (0/−1) lies 4.71 eV above the valence-band top and 0.77 eV below the conduction-band bottom. (−1/−2) lies 5.41 eV above the valence-band top and 0.07 eV below the conduction-band bottom.", "Counting from the valence-band top, the study from r²SCAN's energies, in HSE06's gap of 5.32 eV on r²SCAN's structure, has (+6/+5) at 1.95 eV; (+5/+4) at 2.33 eV; (+4/+2) at 2.82 eV; (+2/+1) at 3.04 eV; (+1/0) at 3.66 eV; (0/−1) at 4.58 eV; (−1/−2) at 5.27 eV.", "At a charge of +4, with two unpaired electrons and 73% of the atoms' spin on one Mo, it has 6 O at 1.94 to 2.11 Å, and one Al atom has moved 3.7 Å away from it. At a charge of +5, with one unpaired electron and 69% of the atoms' spin on one Mo, it has 6 O at 1.86 to 2.06 Å, and one Al atom has moved 3.7 Å away from it. At a charge of +6, it has 6 O at 1.86 to 1.98 Å, and one Al atom has moved 3.7 Å away from it. At a charge of +2, with four unpaired electrons and 66% of the atoms' spin on one Mo, it has 4 O at 2.02 Å. At a charge of +1, with three unpaired electrons and 69% of the atoms' spin on one Mo, it has 4 O at 2.05 Å.", "The defect's own relaxation in HSE06 gained 0.08 eV at +6, 0.06 eV at +5, 0.06 eV at +4, 0.05 eV at +3, 0.02 eV at +2, 0.03 eV at +1, 0.03 eV at 0, 0.03 eV at −1 and 0.03 eV at −2.", "At a charge of +1 the defect can capture a hole from the valence-band top, which frees 3.10 eV. The atoms then move, by 1.6 amu^½ Å in mass-weighted distance, and give 0.57 eV to phonons, so the emission peaks at 2.53 eV. Of that relaxation, 0.36 eV is the correction for the cell's size, mostly for the ions' polarisation beyond it. The motion and its forces are only those within the cell. By the forces that set off that motion, the phonons' mean energy is 77 meV, and so the Huang–Rhys factor is 7.4. That makes the band 0.49 eV wide at half its height in the cold, and 0.52 eV at 300 K. The two states' parabolas cross 2.8 eV up, which is the classical barrier to capture without light. Any error in HSE06's gap passes into these energies. Stiff modes rule the phonons' mean energy, so the Huang–Rhys factor is a lower bound. This isn't the light of a transition within Mo's own d or f shells, which wasn't calculated. This hybrid's light, as it's calculated here, wasn't checked against measurement.", "Where Mo has a partly filled d or f shell, its levels are less sure, since its starting structures and spins come mostly from semilocal functionals, and a hybrid too can misplace such a shell. Much of the conduction-band bottom lies on La, whose 4f levels r²SCAN misplaces, so the defect's levels are less sure than usual. That near the conduction-band bottom, and at so high a charge, (−1/−2) may not lie in the gap at all, given the error of the correction for the cell's size. At a charge of +6 the correction for the cell's size is 2.6 eV. It takes the charge as a point, and hasn't been tested here at so high a charge, so what rests on that state is less sure than usual.", "HSE06 often makes so wide a gap too narrow, by a few tenths of an eV or, in the widest, by over 2 eV, so levels may lie further from one edge or both than is given, and one just inside the true gap may be missed."], "on DD-RSH-CAM": ["Our DFT code then relaxed the perfect cell and 15 of the defect's structures in DD-RSH-CAM, on the same lattice. The perfect cell's atoms moved by up to 0.02 Å, which gained 0.02 eV, and the defect's structures were given the same moves beforehand. The valence-band top and the gap of 6.42 eV are DD-RSH-CAM's by our DFT code for the crystal's own cell, whose atoms were relaxed likewise, but on a k-mesh and with its symmetry kept. That widened the gap by 0.10 eV. DD-RSH-CAM's share of exact exchange falls from 100% at short range to 23% at long range, which is the inverse of the crystal's electronic permittivity, and is half way between at 0.3 Å.", "At each structure's end our DFT code searched for a lower electronic state, with the net spin free. The atoms were held in that search, so it can miss a state that is lower only once they have moved. For the states that count it found none more than 0.03 eV lower.", "Last, this hybrid relaxed the defect straight from each supplied structure. At +6, +5 and +4 that gave the state that counts, whose gain on relaxing is from there.", "With r²SCAN, VASP also relaxed the states that are stable or nearly so in a larger supercell, of 200 atoms whose images lie 14.2 Å apart, and corrected them likewise. That changed their energies by −0.33 eV at +6, −0.18 eV at +5, −0.20 eV at +4, −0.03 eV at +3, −0.05 eV at +2, −0.09 eV at +1, −0.12 eV at 0, −0.19 eV at −1 and −0.28 eV at −2. DD-RSH-CAM wasn't run in that cell, and its energies at those charges are given the same changes. A still larger cell might move a level by up to as much again, either way. Any other charge takes the change of the nearest one that was repeated.", "As the Fermi level rises through the gap, the defect's charge goes from +6 to +5, then +4, then +2, then +1, then 0, then −1, then −2. (+6/+5) lies 2.18 eV above the valence-band top and 4.23 eV below the conduction-band bottom. (+5/+4) lies 2.64 eV above the valence-band top and 3.78 eV below the conduction-band bottom. (+4/+2) lies 3.63 eV above the valence-band top and 2.79 eV below the conduction-band bottom. It takes more than one electron at once (negative U), and there the charge +3 lies 0.63 eV higher. (+2/+1) lies 3.88 eV above the valence-band top and 2.54 eV below the conduction-band bottom. (+1/0) lies 4.80 eV above the valence-band top and 1.62 eV below the conduction-band bottom. (0/−1) lies 5.55 eV above the valence-band top and 0.87 eV below the conduction-band bottom. (−1/−2) lies 6.28 eV above the valence-band top and 0.14 eV below the conduction-band bottom.", "Counting from the valence-band top, the study from r²SCAN's energies, in HSE06's gap of 5.3 eV, has (+6/+5) at 1.95 eV; (+5/+4) at 2.33 eV; (+4/+2) at 2.82 eV; (+2/+1) at 3.04 eV; (+1/0) at 3.66 eV; (0/−1) at 4.58 eV; (−1/−2) at 5.27 eV. That puts (+6/+5) 3.37 eV, (+5/+4) 2.99 eV, (+4/+2) 2.50 eV, (+2/+1) 2.28 eV, (+1/0) 1.66 eV, (0/−1) 0.74 eV and (−1/−2) 0.05 eV below HSE06's conduction-band bottom.", "At a charge of +4, with two unpaired electrons and 75% of the atoms' spin on one Mo, it has 6 O at 1.93 to 2.11 Å, and one Al atom has moved 3.7 Å away from it. At a charge of +5, with one unpaired electron and 69% of the atoms' spin on one Mo, it has 6 O at 1.85 to 2.06 Å, and one Al atom has moved 3.7 Å away from it. At a charge of +6, it has 6 O at 1.85 to 1.97 Å, and one Al atom has moved 3.7 Å away from it. At a charge of +2, with four unpaired electrons and 68% of the atoms' spin on one Mo, it has 4 O at 2.02 Å. At a charge of +1, with three unpaired electrons and 72% of the atoms' spin on one Mo, it has 4 O at 2.05 Å.", "The defect's own relaxation in DD-RSH-CAM gained 0.14 eV at +6, 0.08 eV at +5, 0.06 eV at +4, 0.09 eV at +3, 0.04 eV at +2, 0.04 eV at +1, 0.03 eV at 0, 0.03 eV at −1 and 0.04 eV at −2.", "At a charge of +5 the defect can capture an electron from the conduction-band bottom, which frees 3.78 eV. The atoms then move, by 1.7 amu^½ Å in mass-weighted distance, and give 1.14 eV to phonons, so the emission peaks at 2.64 eV. Of that relaxation, 0.39 eV is the correction for the cell's size, mostly for the ions' polarisation beyond it. The motion and its forces are only those within the cell. By the forces that set off that motion, the phonons' mean energy is 93 meV, and so the Huang–Rhys factor is 12. That makes the band 0.77 eV wide at half its height in the cold, and 0.79 eV at 300 K. The two states' parabolas cross 1.5 eV up, which is the classical barrier to capture without light. Any error in DD-RSH-CAM's gap passes into these energies. Stiff modes rule the phonons' mean energy, so the Huang–Rhys factor is a lower bound. This isn't the light of a transition within Mo's own d or f shells, which wasn't calculated. This hybrid's light, as it's calculated here, wasn't checked against measurement.", "Where Mo has a partly filled d or f shell, its levels are less sure, since its starting structures and spins come mostly from semilocal functionals, and a hybrid too can misplace such a shell. Much of the conduction-band bottom lies on La, whose 4f levels r²SCAN misplaces, so the defect's levels are less sure than usual. That near the conduction-band bottom, and at so high a charge, (−1/−2) may not lie in the gap at all, given the error of the correction for the cell's size. At a charge of +6 the correction for the cell's size is 2.6 eV. It takes the charge as a point, and hasn't been tested here at so high a charge, so what rests on that state is less sure than usual.", "In our tests on oxides of Zn, Cd or main-group metals, DD-RSH-CAM's gap was usually wider than the measured one, in nine of them by 0.7 eV on average. So this gap may be too wide, and levels may lie nearer one edge or both than is given."]}, "run_times": ["HSE06 single point, with a search for lower states, in our DFT code (80 atoms): 240 s on 8 vCPUs (AMD EPYC).", "HSE06 relaxation, with a search for lower states, in our DFT code, 13 runs (80 to 81 atoms): 300 to 3,060 s each on 8 vCPUs (AMD EPYC, Intel Xeon).", "HSE06 band edges of the host in our DFT code (10 atoms): 9 s on 16 vCPUs (AMD EPYC).", "HSE06 relaxation of the host's own cell in our DFT code (10 atoms): 35 s on 8 vCPUs (Intel Xeon).", "HSE06 band edges of the host in our DFT code (10 atoms): 36 s on 8 vCPUs (Intel Xeon).", "DD-RSH-CAM single point, with a search for lower states, in our DFT code (80 atoms): 349 s on 8 vCPUs (AMD EPYC).", "DD-RSH-CAM relaxation, with a search for lower states, in our DFT code, 13 runs (80 to 81 atoms): 354 to 20,497 s each on 8 vCPUs (AMD EPYC, Intel Xeon).", "DD-RSH-CAM band edges of the host in our DFT code (10 atoms): 19 s on 16 vCPUs (AMD EPYC).", "DD-RSH-CAM relaxation of the host's own cell in our DFT code (10 atoms): 54 s on 8 vCPUs (Intel Xeon).", "DD-RSH-CAM band edges of the host in our DFT code (10 atoms): 38 s on 8 vCPUs (AMD EPYC).", "HSE06 relaxation, with a search for lower states, in our DFT code, 3 runs (81 atoms): 20 to 39 s each on one H100.", "HSE06 single point, with a search for lower states, in our DFT code (81 atoms): 15 s on one H100.", "DD-RSH-CAM relaxation, with a search for lower states, in our DFT code, 3 runs (81 atoms): 32 to 71 s each on one H100.", "DD-RSH-CAM single point, with a search for lower states, in our DFT code (81 atoms): 43 s on one H100.", "HSE06 single point of a reference in our DFT code (1 atoms): 21 s on 8 vCPUs (AMD EPYC).", "r²SCAN single point, with a search for lower states, in our DFT code, 9 runs (80 to 81 atoms): 42 to 186 s each on 8 vCPUs (AMD EPYC, Intel Xeon).", "r²SCAN single point of a reference in our DFT code (1 atoms): 4 s on 8 vCPUs (AMD EPYC).", "G₀W₀ of the host in our DFT code (10 atoms): 23 s on 16 vCPUs (Intel Xeon).", "G₀W₀ of a doped supercell in our DFT code, 2 runs (81 atoms): 56 to 99 s each on 16 vCPUs (AMD EPYC, Intel Xeon)."]}